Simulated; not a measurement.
{"formula": "Ba2CaSnS4", "space_group": "P2/m", "property": "Seebeck coefficient against doping and temperature", "of": {"carriers": "electrons"}, "method": {"name": "Boltzmann equation at a constant relaxation time, on HSE06's bands with spin–orbit coupling, as our own script fitted them to its levels and r²SCAN's", "program": "The DFT code and BoltzTraP2 26.3.1", "known_error": "In our only tests with gaps over 1 eV in r²SCAN, on three oxides and TiCoSb, whose gaps reach 2.2 eV, it fell short of all 14 measured coefficients, typically by a third."}, "notes": ["BoltzTraP2 interpolated the bands from 565 k-points that symmetry leaves distinct, and misses further points near the edges by about 2 meV.", "Each mass is that of one parabolic band with as many electrons and the same conductivity or Seebeck coefficient.", "The values without an axis are for grains of all orientations side by side. In so low a symmetry the axes are the conductivity's principal ones, which are found anew at each doping and temperature.", "While one sign of carrier conducts, the coefficient depends on how the relaxation time changes with energy, and not on its length. The second set of values has scattering in proportion to the density of states, which in doped crystals missed measurements by more, nearly always falling short, and sometimes had the wrong sign.", "The highest power factor is sought among the dopings of 10¹⁷ to 10²¹ per cm³ that give the coefficient the carriers' own sign, and leave the Fermi level within 0.5 eV of the gap.", "Doping only moves the Fermi level in the static crystal's bands, which is crude at 10²¹ per cm³. Phonon drag and polarons are left out, and whether the crystal can be so doped or so heated isn't calculated.", "The remaining notes are on the crystal's structure and ground state.", "The gap in r²SCAN+rVV10 is typically 20 to 30% too narrow, by our tests."], "structure": {"cell": {"a": 7.408, "b": 4.292, "c": 7.477, "beta": 109.38}, "sites": [["Ba", "1a", 0, 0, 0], ["Ba", "1f", 0, 0.5, 0.5], ["Ca", "1e", 0.5, 0.5, 0], ["Sn", "1g", 0.5, 0, 0.5], ["S", "2m", 0.2748, 0, 0.7629], ["S", "2n", 0.2722, 0.5, 0.2517]], "relaxed_in": "r²SCAN+rVV10", "starting_structure": "a calculated one from the Alexandria database"}, "values": {"net_doping_per_cm3": [1e+18, 1e+19, 1e+20, 1e+21], "seebeck_coefficient_microvolt_per_K": {"300 K": [-494, -302, -133, -38], "600 K": [-597, -400, -212, -75], "900 K": [-656, -458, -265, -106]}, "seebeck_coefficient_with_scattering_by_density_of_states_microvolt_per_K": {"300 K": [-400, -216, -90, -12], "600 K": [-523, -328, -153, -30], "900 K": [-585, -388, -199, -51]}, "seebeck_coefficient_by_axis_microvolt_per_K": {"best conducting": {"300 K": [-485, -293, -130, -46], "600 K": [-596, -399, -214, -87], "900 K": [-663, -465, -274, -120]}, "second": {"300 K": [-483, -292, -129, -39], "600 K": [-589, -393, -208, -75], "900 K": [-653, -456, -265, -108]}, "third": {"300 K": [-527, -330, -142, -26], "600 K": [-608, -410, -214, -53], "900 K": [-649, -450, -253, -80]}}, "conductivity_over_relaxation_time_1e18_per_ohm_m_s": {"300 K": [0.059, 0.59, 5.8, 51], "600 K": [0.057, 0.57, 5.7, 50], "900 K": [0.055, 0.55, 5.4, 48]}, "conductivity_over_relaxation_time_by_axis_1e18_per_ohm_m_s": {"best conducting": {"300 K": [0.071, 0.7, 6.6, 61], "600 K": [0.066, 0.65, 6.4, 61], "900 K": [0.063, 0.63, 6.2, 60]}, "second": {"300 K": [0.065, 0.64, 6.0, 52], "600 K": [0.058, 0.58, 5.7, 50], "900 K": [0.054, 0.54, 5.3, 48]}, "third": {"300 K": [0.042, 0.44, 5.0, 40], "600 K": [0.048, 0.48, 4.9, 38], "900 K": [0.046, 0.46, 4.6, 35]}}, "fermi_level_above_the_conduction_band_bottom_eV": {"300 K": [-0.07, -0.01, 0.08, 0.31], "600 K": [-0.21, -0.09, 0.05, 0.3], "900 K": [-0.38, -0.2, -0.01, 0.28]}, "conductivity_mass_in_electron_masses": {"300 K": [0.47, 0.48, 0.48, 0.55], "600 K": [0.49, 0.49, 0.5, 0.57], "900 K": [0.52, 0.52, 0.52, 0.59]}, "seebeck_mass_in_electron_masses": {"300 K": [1.0, 1.0, 1.1, 1.3], "600 K": [1.1, 1.1, 1.1, 1.3], "900 K": [1.2, 1.2, 1.2, 1.3]}, "highest_power_factor_over_relaxation_time_1e10_W_per_m_K2_s": {"300 K": 10, "600 K": 30, "900 K": 55}, "doping_at_that_power_factor_per_cm3": {"300 K": 1e+20, "600 K": 4e+20, "900 K": 7e+20}, "seebeck_coefficient_at_that_power_factor_microvolt_per_K": {"300 K": -124, "600 K": -122, "900 K": -130}, "gap_of_these_bands_eV": 2.13}, "ground_state": {"method": "r²SCAN+rVV10", "program": "dft", "energy_above_hull_meV_per_atom": 99, "magnetic_order": "none"}, "notes_on_the_results": {"notes": ["The bands are r²SCAN's, corrected by a fit to HSE06's own levels at 45 k-points. Near the edges the fit misses a point that is left out of it by about 1 meV, on average.", "The bands have a gap of 2.13 eV, against a gap of 1.66 eV in r²SCAN with spin–orbit coupling.", "Within 0.3 eV of their bottom, the conduction bands have minima at Γ (one valley), at the zone-boundary point k = (0.5, 0.5, −0.5) (one valley, shared by 2 bands, 0.03 eV higher) and at the zone-boundary point k = (0.5, 0, 0) (one valley, 0.23 eV higher). Here k is in the reciprocal axes of the conventional cell. Valleys with a barrier of under 15 meV between them count as one."]}, "run_times": {"this_property": ["r²SCAN single point, 2 runs (8 atoms): 7 s (48 k-points) and 11 s (168 k-points) on 4 vCPUs (AMD EPYC).", "r²SCAN single point with band energies, 3 runs (8 atoms, 48 k-points): from 6 s (bands at 10 k-points) to 12 s (bands at 109 k-points) on 4 vCPUs (AMD EPYC), summing to 29 s.", "r²SCAN+SOC single point with band energies, 8 runs (8 atoms, 48 k-points): from 7 s (bands at 7 k-points) to 32 s (bands at 147 k-points) on 16 vCPUs, summing to 2.7 min.", "Gaussian-process model of a hybrid's correction to the bands, 3 runs: 1 to 2 s each on 4 vCPUs (Intel Xeon), summing to 5 s.", "HSE06+SOC single point with band energies, 2 runs (8 atoms, 45 k-points, light settings): 94 s (bands at 18 k-points) and 2.1 min (bands at 12 k-points) on 16 vCPUs (Intel Xeon).", "BoltzTraP2, band interpolation and Boltzmann transport (8 atoms, 4 bands, 565 irreducible k-points): 4 s on 4 vCPUs (Intel Xeon).", "BoltzTraP2, band interpolation and search for valleys (8 atoms, 4 bands, 565 irreducible k-points): 3 s on 4 vCPUs (Intel Xeon).", "Together these used 1.8 vCPU-hours."]}}